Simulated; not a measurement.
{"formula": "Ca3WO6", "space_group": "P2_1/c", "property": "band gap", "method": {"name": "HSE06, without phonons or spin–orbit coupling, but for the values that name the coupling", "program": "dft", "known_error": "In our tests on 35 oxides of early transition metals to which it gave over 4 eV, HSE06's gap was always wider than the measured one, mostly an edge of absorption, by 1.0 eV on average."}, "notes": ["The change that spin–orbit coupling makes to the gap is from HSE06 made self-consistent with it.", "Coordinates of k are in the reciprocal axes of the conventional cell.", "The remaining notes are on the crystal's structure and ground state.", "A real form can lie above another if it is made at high pressure or temperature. DFT can also misrank two forms, as r²SCAN puts rutile above anatase, and hcp Co above bcc."], "caution": "The crystal's structure or ground state is in some doubt; see the notes after the results.", "structure": {"cell": {"a": 5.527, "b": 5.814, "c": 9.692, "beta": 124.47}, "sites": [["Ca", "2a", 0, 0, 0], ["Ca", "4e", 0.2265, 0.0585, 0.7431], ["W", "2d", 0.5, 0, 0.5], ["O", "4e", 0.1658, 0.1754, 0.4497], ["O", "4e", 0.2609, 0.7251, 0.4279], ["O", "4e", 0.3911, 0.0546, 0.2753]], "relaxed_in": "r²SCAN", "starting_structure": "a measured one from the Crystallography Open Database"}, "values": {"band_gap_eV": 4.7, "gap_type": "indirect", "valence_top_at": "zone-boundary point k = (0.5, 0, 0)", "conduction_bottom_at": "Γ", "least_direct_gap_eV": 4.91, "least_direct_gap_at": "Γ", "band_gap_with_spin_orbit_eV": 4.64, "least_direct_gap_with_spin_orbit_eV": 4.82}, "measured": ["Measured: band gap 3.6 eV (powder, diffuse reflectance)."], "ground_state": {"method": "r²SCAN", "program": "dft", "energy_above_hull_meV_per_atom": 8, "band_gap_eV": 3.63, "band_gap_with_spin_orbit_eV": 3.56, "magnetic_order": "none"}, "notes_on_the_results": {"notes": ["The remaining notes are on the crystal's structure and ground state.", "The crystal lies 8 meV per atom above another structure of this formula, one from the Materials Project in space group R-3."]}, "run_times": {"this_property": ["HSE06 single point with band energies, 2 runs (20 atoms): 49 s (24 k-points, bands at 3 k-points) and 52 s (18 k-points, bands at 1 k-point) on 16 vCPUs.", "HSE06+SOC single point with band energies (20 atoms, 18 k-points, bands at 1 k-point): 3.9 min on 16 vCPUs (AMD EPYC).", "Together these used 89 vCPU-minutes."]}}